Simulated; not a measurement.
{"formula": "Pu3As2N2", "space_group": "C2/m", "property": "altermagnetism and spin splitting", "method": {"name": "r²SCAN", "program": "dft", "known_error": "Its classing of a given order agreed with a second analysis for all 137 antiferromagnets in our tests, so it is as sure as the calculated order and structure."}, "notes": ["The values leave out spin–orbit coupling.", "The remaining notes are on the crystal's structure and ground state.", "A partly filled 5f shell has several states in r²SCAN, and a calculation can end in one that is up to 0.1 eV per atom above the lowest, with another gap and another ranking of the magnetic orders. In our tests, r²SCAN's volumes for metals with moments on plutonium ran from 6% too small to 10% too large.", "The moments on plutonium are the spins alone, without the orbital moment, which opposes the spin and is usually as large or larger. The real moments on plutonium, and their order, may be quite different, and in many such metals they vanish. With five 5f electrons plutonium's real moment is about 1 μB at most, and with six it is zero, so a larger spin here doesn't mean a larger real moment.", "DFT can miss strong correlation in the 5f bands of plutonium, so the real states at the Fermi level may be quite different.", "r²SCAN can give a metal moments that are too large, or that the real one lacks, and can choose the wrong order."], "structure": {"cell": {"a": 12.026, "b": 3.876, "c": 6.899, "beta": 120.73}, "sites": [["Pu", "2a", 0, 0, 0], ["Pu", "4i", 0.1929, 0, 0.7455], ["As", "4i", 0.4411, 0, 0.6563], ["N", "4i", 0.1991, 0, 0.0856]], "relaxed_in": "r²SCAN", "starting_structure": "a calculated one from the Alexandria database"}, "values": {"is_altermagnet": false, "largest_spin_moment_within_a_sphere_μB": 4.01}, "ground_state": {"method": "r²SCAN", "program": "dft", "energy_above_hull_meV_per_atom": 9, "magnetic_order": "antiferromagnetic"}, "notes_on_the_results": {"notes": ["In the calculated order, spins are parallel out to 3.88 Å, and opposed in all of the Pu2–Pu2 pairs at 4.12 Å and in all of the Pu1–Pu2 pairs at 4.43 Å. An element's sites are numbered as they come in the structure. The real crystal's pattern can be another.", "It isn't an altermagnet, since a translation takes one spin's atoms to the other's, which makes the two spins' bands the same at every k-point. None of the orders that were searched is one.", "The remaining notes are on the crystal's structure and ground state.", "Spin–orbit coupling takes the ground state's density of states at the Fermi level from 0.52 to 0.63 per eV per atom."]}}